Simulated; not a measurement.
{"step": "SiCl* + H* → HCl* + Si*", "face": "C54-TiSi₂(131)", "about": "Part of a network of reactions for the thermal atomic layer deposition of TiSi2 on itself. The slab was cut from the crystal at rev-vdW-DF2's lattice (a = 4.805, b = 8.267, c = 8.541 Å), and is 7.5 Å thick, with its lowest 50% of atoms held and Si and Ti outermost. In rev-vdW-DF2 its surface energy is 10% above that of the lowest face that was tried, (111), at chemical potentials midway between those of the film's equilibria with its two neighbouring solids. In rev-vdW-DF2's tests of this slab with Cl, CO and an adatom, a finer k-mesh than the energies' moved an energy of adsorption by up to 0.01 eV (0.8%), a wider cell (where the site was the same) by 0.008 eV (0.5%), and more held layers by 0.01 eV (0.7%), where the percentages are of those energies' mean size. By rev-vdW-DF2's static energies this ending would take up more Si even at the film's Si-poor limit, so a lone fragment here binds to a face that would probably be partly covered. The film is taken to be this form of the crystal, though it may grow in another, or be amorphous.", "method": "Plane-wave PAW DFT in our DFT code. rev-vdW-DF2 made the structures and vibrations, from starts that learned potentials proposed, and r²SCAN+rVV10, optB88-vdW and RPBE are single points on those structures. optB88-vdW is close kin to rev-vdW-DF2, so their agreement shows little, and RPBE has no dispersion, so it binds large fragments too weakly. A star marks what is adsorbed. Each fragment is alone in its cell on a clean face, where a film that grows is crowded and rough. Energies are electronic, with no zero-point energy unless they say so. The slab is Ti24Si48, with its lowest 36 atoms held, in a cell of 1.11 nm² by 25 Å, with a dipole correction. Its k-mesh is 2×2 shifted for structures and 3×3 shifted for energies, which are extrapolated from a Gaussian smearing of 0.2 eV. Each energy had a search for lower electronic states. rev-vdW-DF2's also tested for a magnet, and the other methods have spin only where it found one. Reactants and products are each at their lowest found, and apart, from runs that aren't among those timed here.", "search": "The learned potential PET-MAD began 36 scans and 80 guesses with the bonds half made, and refined the lowest.", "known_errors": ["Against 9 binding energies of H, O and small molecules on Ru, Rh and Ir, derived from measurements, the mean absolute error was 0.33 eV (29% of the mean size) in rev-vdW-DF2, 0.49 (43%) in r²SCAN+rVV10, 0.33 (29%) in optB88-vdW and 0.29 (25%) in RPBE. In rev-vdW-DF2, all of them were too strong. RPBE's error is mostly that of NH₃ and two alkanes, which it binds too weakly or not at all. In rev-vdW-DF2, 7 differences between them of over 0.2 eV (0.61 on average) were 25% off, and 100% had the right sign. So rev-vdW-DF2 missed our pass mark (0.2 eV and 25%, with differences under 50% off and 85% right in sign). Trends between faces are barely tested. No measured case had a halogen, a precursor or a large ligand, or was on Mo or a compound.", "A random 162 steps were searched again on PET-MAD alone, about three times as hard and from another seed. In rev-vdW-DF2 its top was over 0.1 eV lower (about 14% of a typical barrier) in 24, and that much higher in 11. Only 10 of the lower ones were converged saddles that lead to the products, and those were at most 0.5 eV lower.", "As a test of the program alone, VASP made r²SCAN+rVV10 single points on the same structures for 1099 steps of smaller fragments without spin. Its barriers differed from our DFT code's by a mean 0.004 eV (0.6% of their mean size), and by at most 0.03."], "outcome": "Its barrier is unknown, which doesn't show that the step is slow. The search with the potential found no path from these reactants to these products.", "notes": ["HCl* has no energy, as it relaxed to Cl* + H*."], "run_times": ["a search for a fragment's poses with the learned potential PET-MAD (74 atoms): 140 s on 16 vCPUs (AMD EPYC).", "a search for a step's saddles with the learned potential PET-MAD (75 atoms): 1,206 s on 16 vCPUs (Intel Xeon)."]}